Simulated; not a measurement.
{"formula": "CaMg2Bi2", "space_group": "P-3m1", "property": "Seebeck coefficient against doping and temperature", "of": {"carriers": "electrons"}, "method": {"name": "Boltzmann equation at a constant relaxation time, on HSE06's bands with spin–orbit coupling, as our own script fitted them to its levels and r²SCAN's", "program": "The DFT code and BoltzTraP2 26.3.1", "known_error": "In our tests on 16 doped crystals with gaps under 1 eV in r²SCAN, it missed 66 measured coefficients by 20 μV/K in the median, and nine in ten by under 70."}, "notes": ["Each mass is that of one parabolic band with as many electrons and the same conductivity or Seebeck coefficient. Those are of the electrons alone, and count the undoped crystal's own among them.", "The values without an axis are for grains of all orientations side by side.", "While one sign of carrier conducts, the coefficient depends on how the relaxation time changes with energy, and not on its length. The second set of values has scattering in proportion to the density of states, which in doped crystals missed measurements by more, nearly always falling short, and sometimes had the wrong sign.", "Doping only moves the Fermi level in the static crystal's bands, which is crude at 10²¹ per cm³. Phonon drag and polarons are left out, and whether the crystal can be so doped or so heated isn't calculated.", "The remaining notes are on the crystal's structure and ground state.", "The ground state's two gaps alone don't show whether spin–orbit coupling has inverted the bands.", "Without spin–orbit coupling, the gap in r²SCAN+rVV10 of a compound of Pb, Bi or Po can be far wider than the real one, as it is in PbTe and Bi₂Te₃.", "With spin–orbit coupling a gap in r²SCAN+rVV10 is usually too narrow, unless the bands are inverted, so it needn't be nearer the real one than the gap without."], "caution": "Some of these results are doubtful; see the notes after them.", "structure": {"cell": {"a": 4.735, "c": 7.652}, "sites": [["Ca", "1a", 0, 0, 0], ["Mg", "2d", "1/3", "2/3", 0.3715], ["Bi", "2d", "1/3", "2/3", 0.7591]], "relaxed_in": "r²SCAN+rVV10", "starting_structure": "a measured one from the Crystallography Open Database"}, "values": {"net_doping_per_cm3": [1e+18, 1e+19, 1e+20, 1e+21], "seebeck_coefficient_microvolt_per_K": {"300 K": [-478, -288, -128, -36], "600 K": [-562, -395, -211, -70], "900 K": [-194, -420, -263, -101]}, "seebeck_coefficient_with_scattering_by_density_of_states_microvolt_per_K": {"300 K": [-265, -91, -55, -19], "600 K": [-360, -239, -108, -38], "900 K": [115, -238, -163, -56]}, "seebeck_coefficient_by_axis_microvolt_per_K": {"a": {"300 K": [-483, -292, -130, -34], "600 K": [-577, -398, -212, -68], "900 K": [-303, -433, -263, -99]}, "c": {"300 K": [-442, -258, -107, -51], "600 K": [-445, -376, -201, -87], "900 K": [170, -322, -265, -115]}}, "conductivity_over_relaxation_time_1e18_per_ohm_m_s": {"300 K": [0.11, 1.1, 9.9, 81], "600 K": [0.1, 0.96, 9.3, 78], "900 K": [0.34, 0.95, 8.7, 75]}, "conductivity_over_relaxation_time_by_axis_1e18_per_ohm_m_s": {"a": {"300 K": [0.14, 1.4, 13, 110], "600 K": [0.13, 1.3, 13, 100], "900 K": [0.39, 1.3, 12, 100]}, "c": {"300 K": [0.045, 0.41, 3.1, 25], "600 K": [0.035, 0.31, 2.7, 25], "900 K": [0.23, 0.32, 2.6, 24]}}, "undoped_seebeck_coefficient_microvolt_per_K": {"300 K": 6, "600 K": -75, "900 K": -80}, "undoped_seebeck_coefficient_with_scattering_by_density_of_states_microvolt_per_K": {"300 K": 237, "600 K": 226, "900 K": 179}, "undoped_seebeck_coefficient_by_axis_microvolt_per_K": {"a": {"300 K": -473, "600 K": -272, "900 K": -204}, "c": {"300 K": 685, "600 K": 355, "900 K": 245}}, "undoped_conductivity_over_relaxation_time_1e18_per_ohm_m_s": {"300 K": 5.1e-05, "600 K": 0.029, "900 K": 0.32}, "undoped_conductivity_over_relaxation_time_by_axis_1e18_per_ohm_m_s": {"a": {"300 K": 4.5e-05, "600 K": 0.03, "900 K": 0.35}, "c": {"300 K": 6.3e-05, "600 K": 0.027, "900 K": 0.27}}, "undoped_carriers_of_each_sign_per_cm3": {"300 K": 210000000000000.0, "600 K": 1.5e+17, "900 K": 1.9e+18}, "fermi_level_above_the_conduction_band_bottom_eV": {"300 K": [-0.05, 0.01, 0.1, 0.32], "600 K": [-0.19, -0.07, 0.06, 0.31], "900 K": [-0.29, -0.18, 0.01, 0.3]}, "conductivity_mass_in_electron_masses": {"300 K": [0.25, 0.26, 0.29, 0.35], "600 K": [0.29, 0.29, 0.3, 0.36], "900 K": [0.32, 0.32, 0.32, 0.38]}, "seebeck_mass_in_electron_masses": {"300 K": [0.89, 0.93, 1.1, 1.2], "600 K": [1.1, 1.1, 1.1, 1.2], "900 K": [1.1, 1.2, 1.2, 1.2]}, "highest_power_factor_over_relaxation_time_1e10_W_per_m_K2_s": {"300 K": 17, "600 K": 49, "900 K": 84}, "doping_at_that_power_factor_per_cm3": {"300 K": 2e+20, "600 K": 3e+20, "900 K": 5e+20}, "seebeck_coefficient_at_that_power_factor_microvolt_per_K": {"300 K": -89, "600 K": -131, "900 K": -146}, "with_a_coefficient_of_at_least_100_microvolt_per_K": {"highest_power_factor_over_relaxation_time_1e10_W_per_m_K2_s": {"300 K": 17}, "doping_at_that_power_factor_per_cm3": {"300 K": 2e+20}, "seebeck_coefficient_at_that_power_factor_microvolt_per_K": {"300 K": -101}}, "gap_of_these_bands_eV": 0.51}, "ground_state": {"method": "r²SCAN+rVV10", "program": "dft", "energy_above_hull_meV_per_atom": 0, "magnetic_order": "none"}, "notes_on_the_results": {"notes": ["The bands are r²SCAN's, corrected by a fit to HSE06's own levels at 42 k-points. Near the edges the fit misses a point that is left out of it by about 6 meV, on average.", "The bands have a gap of 0.51 eV, against a gap of 0.50 eV in r²SCAN with spin–orbit coupling.", "Within 0.3 eV of their bottom, the conduction bands have minima at Γ (one valley), at M (3 valleys, 0.03 eV higher) and at Γ (one valley, 0.29 eV higher). Valleys with a barrier of under 15 meV between them count as one. Where two bands cross, the interpolation can make the crossing look like a valley.", "The sums count the calculated bands' states within 1.2 eV of the band edges, with BoltzTraP2's limit on the Fermi function's argument (fd._FD_XMAX) set to 60. For the second set, our script finds the mean squared velocity at each energy in bins of 0.005 meV, on up to eight randomly shifted k-meshes.", "BoltzTraP2 interpolated the bands from 386 k-points that symmetry leaves distinct, and misses further points near the edges by about 1 meV. As a check, the sums were repeated with those further points in the interpolation, with other random shifts. That changes the given tables of Seebeck coefficients and conductivities by 2% or less, with a coefficient's size taken as at least 86 μV/K and at most 500.", "The undoped crystal's own electrons and holes change the coefficient by 10 μV/K or more up to 10¹⁸ per cm³ at 600 K and up to 10¹⁹ at 900 K, and the second set's often at heavier doping and lower temperature too. Those values hang on the gap, and on giving electrons and holes the same relaxation time.", "The undoped values hang on the gap, and the coefficient above all on the assumption that electrons and holes have the same relaxation time. At 600 and 900 K the two sets disagree even in its sign, so the bands alone don't settle it. At 300 K they hold only for a perfect crystal, since a real one's defects can outnumber so few carriers.", "The highest power factor is sought among the dopings of 10¹⁷ to 10²¹ per cm³ that give the coefficient the carriers' own sign, and leave the Fermi level within 0.5 eV of the gap. At 300 K its coefficient is under 100 μV/K in size, so the carriers' own conduction of heat would leave a poor thermoelectric."]}, "run_times": {"this_property": ["r²SCAN single point, 2 runs (5 atoms): 6 s (75 k-points) and 9 s (288 k-points) on 4 vCPUs (Intel Xeon).", "r²SCAN single point with band energies, 2 runs (5 atoms, 75 k-points): 6 s (bands at 25 k-points) and 10 s (bands at 68 k-points) on 4 vCPUs (Intel Xeon).", "r²SCAN+SOC single point with band energies, 4 runs (5 atoms, 75 k-points): from 6 s (bands at 18 k-points) to 20 s (bands at 12 k-points) on 4 vCPUs, summing to 44 s.", "r²SCAN+SOC single point with band energies, 3 runs (5 atoms, 75 k-points): from 10 s (bands at 129 k-points) to 23 s (bands at 192 k-points) on 16 vCPUs, summing to 44 s.", "Gaussian-process model of a hybrid's correction to the bands, 3 runs: 1 to 2 s each on 4 vCPUs, summing to 5 s.", "HSE06+SOC single point with band energies, 2 runs (5 atoms, 75 k-points, light settings): 46 s (bands at 18 k-points) and 70 s (bands at 12 k-points) on 16 vCPUs (AMD EPYC).", "BoltzTraP2, band interpolation and Boltzmann transport, 2 runs (5 atoms, 5 bands): 27 s (422 irreducible k-points) and 28 s (386 irreducible k-points) on 4 vCPUs (AMD EPYC).", "BoltzTraP2, band interpolation and search for valleys (5 atoms, 5 bands, 386 irreducible k-points): 21 s on 4 vCPUs (Intel Xeon).", "Together these used 53 vCPU-minutes."]}}